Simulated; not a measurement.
{"formula": "Sc6AuBi2", "space_group": "P-62m", "property": "electric field gradients and quadrupole couplings", "method": {"name": "r²SCAN", "program": "dft", "known_error": "These runs use the DFT code's usual PAW data, as the ground state did."}, "notes": ["Spin–orbit coupling is left out, which can move the gradients at and beside Au and Bi. In our tests it moved some heavy elements' by next to nothing, and Bi's in Bi₂Se₃ by over half.", "The gradients are those of the magnetic state, whose order, uneven filling of the orbitals or slight distortion can give a site a gradient or an asymmetry that the structure's symmetry forbids. Where it makes a site's atoms differ, the largest is given. An NQR line leaves out the hyperfine field of that order, which would split it.", "The remaining notes are on the crystal's structure and ground state.", "r²SCAN can give a metal moments that are too large, or that the real one lacks, and can choose the wrong order."], "caution": "Some of these results are doubtful; see the notes after them.", "values": {"sites": {"Sc1": {"Vzz_1e21_V_per_m2": -2.42, "asymmetry": 0.47, "isotope": "45Sc", "quadrupole_coupling_size_MHz": 12.9, "highest_NQR_line_MHz": 2.7}, "Sc2": {"Vzz_1e21_V_per_m2": 2.02, "asymmetry": 0.12, "isotope": "45Sc", "quadrupole_coupling_size_MHz": 10.8, "highest_NQR_line_MHz": 2.3}, "Au": {"Vzz_1e21_V_per_m2": 8.5, "asymmetry": 0.0, "isotope": "197Au", "quadrupole_coupling_size_MHz": 112, "highest_NQR_line_MHz": 56.2}, "Bi": {"Vzz_1e21_V_per_m2": 0.72, "asymmetry": 0.0, "Vzz_axis": "along c", "isotope": "209Bi", "quadrupole_coupling_size_MHz": 7.31, "highest_NQR_line_MHz": 1.22}}}, "structure": {"cell": {"a": 7.815, "c": 4.066}, "sites": [["Sc", "3f", 0.3981, 0, 0], ["Sc", "3g", 0.7588, 0, 0.5], ["Au", "1a", 0, 0, 0], ["Bi", "2d", "1/3", "2/3", 0.5]], "relaxed_in": "r²SCAN", "starting_structure": "a calculated one from the Alexandria database"}, "ground_state": {"method": "r²SCAN", "program": "dft", "energy_above_hull_meV_per_atom": 29, "magnetic_order": "ferromagnetic"}, "notes_on_the_results": {"notes": ["The gradients are for atoms at rest. Vzz is the tensor's principal value of largest size. A coupling is the size of eQVzz/h, for the isotope's tabulated quadrupole moment Q (Stone, IAEA, INDC(NDS)-0833, 2021, and for Bi arXiv:2503.19488). A site's number counts its element's sites in the structure's order.", "By Löwdin's projections in the DFT code, Bi's p orbital along the axis of Vzz holds 1.37 electrons, and the two across it 1.38 each on average. These counts move charge from anions to cations, so they compare only between sites with like neighbours, and to about 0.03 electron. In our tests an imbalance of under 0.2 electron followed the gradient poorly.", "The gradient at Au is less sure than the known error says. Those of linear gold(I) were 11 to 38% too small, and those of square-planar gold(III) up to 1.9 mm/s off, most of all where the measured one is near zero.", "At Sc1, Sc2 and Au, a coarser mesh of k-points may change the gradient by up to a quarter, or by 0.04 × 10²¹ V/m² where it is small."]}, "run_times": {"this_property": ["r²SCAN single point with electric field gradients (9 atoms, 2,420 k-points, spin-polarised): 99 s on 16 vCPUs (Intel Xeon).", "r²SCAN single point with electric field gradients on a coarser k-mesh as a check (9 atoms, 1,024 k-points, spin-polarised): 6.1 min on 4 vCPUs (Intel Xeon).", "r²SCAN single point, 2 runs (9 atoms, 576 k-points, spin-polarised): 2.4 to 6.9 min each on 4 vCPUs (AMD EPYC).", "Together these used 88 vCPU-minutes."]}}